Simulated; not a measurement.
{"formula": "BaHo2PdO5", "space_group": "P4/mbm", "property": "vacancy", "of": {"defect": "Ho vacancy", "charge": 0}, "method": {"name": "r²SCAN supercell, relaxed in a fixed cell", "program": "our DFT code", "known_error": "In 25 pure metals the vacancy's energy was 0.3 eV from the measured one on average and up to 1.1 eV off, and five vacancies other than O's in compounds with a gap were 0.2 to 1.1 eV too low; no alloy or metallic compound was checked, and of magnetic compounds only two oxides, whose O vacancies were 0.3 and 0.9 eV too high."}, "notes": ["It is in a supercell of 72 atoms that repeats every 10.9 Å.", "The 4f electrons of Ho are held in the core, so a vacancy's electrons or holes can't change their number here. If they do in the real crystal, the vacancy takes less energy.", "In the compound the chemical potential of Ho is at most its element's, and wherever it is lower, the vacancy costs less by as much.", "Only the neutral defect was calculated, though in a crystal with a gap a charged one may cost less.", "The remaining notes are on the crystal's structure and ground state.", "Ho is calculated as trivalent, with its 4f electrons held in the core, so their moment and levels are left out. Its PAW file is pslibrary's, regenerated with an added f projector that was set by agreement with VASP.", "The gap in r²SCAN is usually too narrow, but the 4f levels that are left out, above all Pr's and Tb's, can really lie inside a wide gap, and make the real one narrower still."], "caution": "Some of these results are doubtful; see the notes after them.", "structure": {"cell": {"a": 6.48, "c": 5.847}, "sites": [["Ba", "2a", 0, 0, 0], ["Ho", "4h", 0.1731, 0.6731, 0.5], ["Pd", "2d", 0, 0.5, 0], ["O", "2b", 0, 0, 0.5], ["O", "8k", 0.3592, 0.8592, 0.2603]], "relaxed_in": "r²SCAN", "starting_structure": "a measured one from the Crystallography Open Database"}, "values": {"formation_energy_with_its_atom_put_in_its_element_eV": 11.49, "the_same_with_no_atom_moved_eV": 13.54, "element_as": "hcp Ho (space group P6_3/mmc; taken without spin, though weak 5d moments would lower that metal by about 20 meV per atom in r²SCAN with 4f frozen)", "change_of_net_moment_without_4f_moments_muB": null}, "ground_state": {"method": "r²SCAN", "program": "our DFT code", "energy_above_hull_meV_per_atom": 3, "magnetic_order_without_4f_moments": "none"}, "notes_on_the_results": {"notes": ["Relaxing moves the nearest atoms: 8 O by 0.09 to 0.23 Å outwards.", "It has no moment in this cell, where both spins share an odd number of electrons equally, though a lone vacancy would have at least one unpaired. A state with 3.0 μB lies 0.08 eV lower in this cell. It was set aside, since it lies higher once each has its estimated correction for band filling. That estimate is rough for such a vacancy, so its moment is unsure. The crystal's gap in r²SCAN is 2.47 eV, and the vacancy leaves 3.0 holes in the valence band or near it. Electrons or holes crowd the band of so small a cell, and an estimate of that, 0.35 eV, has been taken off the energy. Even so, the vacancy's energy can lie 0.5 eV from a lone one's.", "Many real oxides, nitrides and halides trap a hole on one or two anions beside a cation's vacancy, and a functional without exact exchange tends to spread it. So such a vacancy's empty levels may lie much deeper in the gap, and nothing here shows that it is a shallow acceptor.", "A learned potential (PET-OMat) gave DFT its first guess, and found no other low minimum by pushing the atoms around this vacancy. Seven further starting structures for DFT had a new bond between two of the vacancy's anions, or one anion moved into the empty site. Those gave no clearly lower form. Also relaxed: the same site from a starting structure with bonded anions, 0.85 eV higher (its largest move is O's 1.58 Å and its shortest new contact is O–O at 1.44 Å); the same site from a starting structure with an anion in the empty site, 1.04 eV higher (its largest move is O's 1.65 Å and its shortest new contact is O–O at 1.48 Å); the same site from a starting structure with bonded anions, 2.68 eV higher (its largest move is O's 0.65 Å and its shortest new contact is O–O at 1.46 Å)."]}, "run_times": {"this_property": ["The learned potential PET-OMat, relaxations of a supercell with a vacancy (71 atoms, 1 defect position): 49 s on 16 vCPUs (AMD EPYC).", "Our DFT code, r²SCAN relaxation in a fixed cell, 17 runs (2×2×2 k-mesh): from 22 s (71 atoms, 5 steps) to 3.4 min (71 atoms, spin-polarised, 12 steps) on 16 vCPUs (AMD EPYC), summing to 25 min.", "Our DFT code, r²SCAN single point, 17 runs (71 atoms): from 27 s to 67 s (both of those: 2×2×2 k-mesh, spin-polarised) on 16 vCPUs (AMD EPYC), summing to 11 min.", "Our DFT code, r²SCAN single point, 3 runs: from 10 s (18 atoms, 32 k-points) to 45 s (71 atoms, 2×2×2 k-mesh) on 4 vCPUs (AMD EPYC), summing to 69 s.", "Our DFT code, r²SCAN single point, 2 runs (71 atoms, 2×2×2 k-mesh, spin-polarised): 40 to 90 s each on 16 vCPUs (Intel Xeon).", "Together these used 10 vCPU-hours.", "Its runs, timed or not, include those on the perfect crystal, but not any shared ones behind its element's energy."]}}